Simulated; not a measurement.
{"formula": "Mg2ZnO3", "space_group": "P-3m1", "property": "electronic permittivity and Born charges", "method": {"name": "HSE06 perturbation theory, with the ions held, on the structure from r²SCAN", "program": "dft", "known_error": "In our tests of HSE06 on 19 crystals without moments, the electronic permittivity was typically 2% from the measured one, and at worst 35% too low."}, "notes": ["The indices and the reflectance, at normal incidence, hold well below the gap and above the vibrations, and the polarisability is by Clausius and Mossotti's relation. A single permittivity is a mean over directions, and the single index and the reflectance follow from the mean electronic permittivity. The principal indices are listed lowest first, and the birefringence is their spread.", "Tensors have x along a and y in the plane of a and b, and a Born tensor is that of the atom at its site's listed position, with a row for each direction of the field. An element's sites are numbered in the structure's order.", "The structure's stability wasn't tested in HSE06.", "The remaining notes are on the crystal's structure and ground state.", "The gap in r²SCAN is typically 20 to 30% too narrow, by our tests."], "caution": "The crystal's structure or ground state is in some doubt; see the notes after the results.", "values": {"electronic_permittivity": 3.37, "refractive_index": 1.84, "principal_refractive_indices": [1.825, 1.84, 1.84], "birefringence": 0.015, "reflectance_below_the_gap": 0.087, "electronic_polarisability_Å3_per_formula_unit": 5.96, "electronic_permittivity_tensor": [[3.39, 0, 0], [0, 3.39, 0], [0, 0, 3.33]], "born_charges_e": [{"site": "Mg", "mean": 2.07, "tensor": [[2.01, 0, 0], [0, 2.01, 0], [0, 0, 2.2]]}, {"site": "Zn", "mean": 2.2, "tensor": [[2.35, 0, 0], [0, 2.35, 0], [0, 0, 1.91]]}, {"site": "O1", "mean": -2.07, "tensor": [[-2.01, 0, 0], [0, -2.01, 0], [0, 0, -2.21]]}, {"site": "O2", "mean": -2.14, "tensor": [[-2.18, 0, 0], [0, -2.18, 0], [0, 0, -2.05]]}]}, "structure": {"cell": {"a": 2.991, "c": 7.307}, "sites": [["Mg", "2d", "1/3", "2/3", 0.3341], ["Zn", "1a", 0, 0, 0], ["O", "1b", 0, 0, 0.5], ["O", "2d", "1/3", "2/3", 0.8283]], "relaxed_in": "r²SCAN", "starting_structure": "a calculated one from the Materials Project"}, "ground_state": {"method": "r²SCAN", "program": "dft", "energy_above_hull_meV_per_atom": 34, "magnetic_order": "none"}, "notes_on_the_results": {"notes": ["The remaining notes are on the crystal's structure and ground state.", "Learned potentials relaxed some other structures of this formula and put them higher, and DFT didn't calculate them, so one may still be lower."]}, "run_times": {"this_property": ["HSE06 single point (6 atoms, 50 k-points): 7 s on 16 vCPUs (AMD EPYC).", "HSE06 DFPT permittivity and Born charges with their ground state (6 atoms, 50 k-points, 256-point k-mesh for the field's response in a reduced basis, 400-point k-mesh for the sum of the electric susceptibility, 32-point k-mesh for the exact exchange in that response): 2.6 min on 16 vCPUs (AMD EPYC).", "Together these used 44 vCPU-minutes."]}}